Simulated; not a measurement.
{"formula": "MnSn3", "space_group": "Cmce", "property": "Bader charges", "method": {"name": "r²SCAN, with Bader's analysis of the density", "program": "our DFT code", "known_error": "In our tests on over 100 crystals, our DFT code's and VASP's mean charges of an element differed by 0.01 e in the median, and by about 0.3 e at most, in perchlorates, where our DFT code's match a calculation with all the electrons."}, "notes": ["Sites are numbered by element in the order of the structure's list, and are given only where an element's atoms differ by 0.05 e or more.", "A Bader charge is not an oxidation state: in a salt it's usually smaller, and in an alloy it also counts how the atoms share the space.", "Our own script averages the atoms' charges, and gives any maximum of the density on a bond between two like atoms of a non-metal or metalloid to those atoms.", "Electrons between the atoms, as in an electride, count as an atom's unless the density has a maximum there.", "The values leave out spin–orbit coupling.", "The remaining notes are on the crystal's structure and ground state.", "r²SCAN puts grey tin, the reference for Sn, about 0.1 eV per atom too far below white tin, the metal (against the real difference in Mehl et al., arXiv:2010.07168). So a metal's formation energy can be about 0.1 eV too high for each Sn atom, as our fit to measured intermetallics also finds, with a wide scatter. That changes its energy above the hull only where elemental Sn is a competing phase.", "r²SCAN can give a metal moments that are too large, or that the real one lacks, and can choose the wrong order."], "caution": "The crystal's structure or ground state is in some doubt; see the notes after the results.", "structure": {"cell": {"a": 18.506, "b": 6.426, "c": 6.488}, "sites": [["Mn", "8d", 0.082, 0, 0], ["Sn", "8f", 0, 0.1646, 0.3324], ["Sn", "16g", 0.1697, 0.256, 0.752]], "relaxed_in": "r²SCAN", "starting_structure": "a guess, made by putting other elements into another crystal's structure, and relaxing or resizing it with learned potentials"}, "values": {"mean_charges_e": {"Mn": 0.37, "Sn": -0.12}, "charges_of_unlike_sites_e": {"Sn1": -0.18, "Sn2": -0.1}, "mean_basin_volumes_Å3": {"Mn": 14.2, "Sn": 27.4}}, "ground_state": {"method": "r²SCAN", "program": "our DFT code", "energy_above_hull_meV_per_atom": 73, "magnetic_order": "antiferromagnetic"}, "notes_on_the_results": {"notes": ["The remaining notes are on the crystal's structure and ground state.", "Against the structure on which the magnetic orders were first compared, the lowest one's relaxation strains the crystal by up to 1.3% and shifts atoms by up to 0.08 Å."]}, "run_times": {"this_property": ["Our DFT code, r²SCAN single point with Bader charges (16 atoms, 240 k-points, spin-polarised): 85 s on 16 vCPUs (AMD EPYC)."]}}